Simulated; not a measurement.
{"step": "IrF6* + Al* → IrF5* + AlF*", "face": "IrAl(110)", "about": "Part of a network of reactions for the thermal atomic layer deposition of IrAl on itself. The slab was cut from the crystal at rev-vdW-DF2's lattice (a = 3.006 Å), and is 6.5 Å thick, with its lowest 50% of atoms held and Al and Ir outermost. In rev-vdW-DF2 it had the lowest surface energy, by only 1 to 3%, of 8 endings of 5 low-index faces that aren't polar, each in its smallest cell, at chemical potentials midway between those of the film's equilibria with its two neighbouring solids. In rev-vdW-DF2's tests of this slab with Cl, CO and an adatom, a finer k-mesh than the energies' moved an energy of adsorption by up to 0.04 eV (2.2%), a wider cell (where the site was the same) by 0.02 eV (1.0%), and more held layers by 0.08 eV (4.1%), where the percentages are of those energies' mean size.", "method": "Plane-wave PAW DFT in our DFT code. rev-vdW-DF2 made the structures and vibrations, from starts that learned potentials proposed, and r²SCAN+rVV10, optB88-vdW and RPBE are single points on those structures. optB88-vdW is close kin to rev-vdW-DF2, so their agreement shows little, and RPBE has no dispersion, so it binds large fragments too weakly. A star marks what is adsorbed. Each fragment is alone in its cell on a clean face, where a film that grows is crowded and rough. Energies are electronic, with no zero-point energy unless they say so. The slab is Al32Ir32, with its lowest 32 atoms held, in a cell of 1.02 nm² by 25 Å, with a dipole correction. Its k-mesh is 2×2 shifted for structures and 3×3 for energies, which are extrapolated from a Gaussian smearing of 0.2 eV. Each energy had a search for lower electronic states. rev-vdW-DF2's also tested for a magnet, and the other methods have spin only where it found one. Reactants and products are each at their lowest found, and apart, from runs that aren't among those timed here. For a metal complex that any cycle doses, a whole silane, H2, O2, O3 and N2O, that is only among the forms in which it lands from the gas.", "search": "The learned potential PET-MAD began 36 scans and 80 guesses with the bonds half made, and refined the lowest.", "known_errors": ["Against 9 binding energies of H, O and small molecules on Ru, Rh and Ir, derived from measurements, the mean absolute error was 0.33 eV (29% of the mean size) in rev-vdW-DF2, 0.49 (43%) in r²SCAN+rVV10, 0.33 (29%) in optB88-vdW and 0.29 (25%) in RPBE. In rev-vdW-DF2, all of them were too strong. RPBE's error is mostly that of NH₃ and two alkanes, which it binds too weakly or not at all. In rev-vdW-DF2, 7 differences between them of over 0.2 eV (0.61 on average) were 25% off, and 100% had the right sign. So rev-vdW-DF2 missed our pass mark (0.2 eV and 25%, with differences under 50% off and 85% right in sign). Trends between faces are barely tested. No measured case had a halogen, a precursor or a large ligand, or was on Mo or a compound.", "In all 26 whole reactions that were checked against tabulated enthalpies (of metal halides, carbonyls and RuO₄), all four methods put the way from the gaseous precursor to the film too far uphill, by a mean 1.6 to 1.9 eV a molecule (47% to 57% of the mean size). Their spread doesn't show this error, and how it's shared among the steps is unknown.", "A random 162 steps were searched again on PET-MAD alone, about three times as hard and from another seed. In rev-vdW-DF2 its top was over 0.1 eV lower (about 14% of a typical barrier) in 24, and that much higher in 11. Only 10 of the lower ones were converged saddles that lead to the products, and those were at most 0.5 eV lower.", "As a test of the program alone, VASP made r²SCAN+rVV10 single points on the same structures for 1099 steps of smaller fragments without spin. Its barriers differed from our DFT code's by a mean 0.004 eV (0.6% of their mean size), and by at most 0.03."], "outcome": "Its barrier is unknown, which doesn't show that the step is slow. The search with the potential found no path from these reactants to these products.", "reaction_energy_eV": {"rev-vdW-DF2": -3.69, "r²SCAN+rVV10": -3.68, "optB88-vdW": -3.6, "RPBE": -4.06, "range": "0.46 eV, 12% of their mean size (0.09 eV without RPBE)", "signs": "agree"}, "notes": ["IrF6* is taken as it lands from the gas, with no full bond from its Ir to the slab. A form with one may be much lower, and may be the one in which it lands on another face."], "doubts": ["Some of these results are doubtful; see the notes after them."], "notes_on_the_results": {"doubts": ["IrF6* moves an atom of the slab by 1.48 Å, so it doesn't simply lie on the face as that was cut."]}, "run_times": ["a search for a fragment's poses with the learned potential PET-MAD (71 atoms): 830 s on 16 vCPUs (AMD EPYC).", "a search for a step's saddles with the learned potential PET-MAD (72 atoms): 1,280 s on 16 vCPUs (AMD EPYC)."]}